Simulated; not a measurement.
{"formula": "NaNiAsO4", "space_group": "R-3", "property": "band gap", "method": {"name": "HSE06, without phonons or spin–orbit coupling", "program": "dft", "known_error": "In our tests on 44 magnetic insulators of 3d metals, HSE06 missed the measured gap, mostly an edge of absorption, by 0.7 eV on average, and was usually too wide."}, "notes": ["Whether the gap is direct is judged in the zone of the magnetic cell, which is twice as large as the crystal's primitive cell and folds its bands.", "Excitations within a partly filled d shell can absorb light far below this gap.", "The remaining notes are on the crystal's structure and ground state.", "r²SCAN+U can choose the wrong magnetic order, or give one to a crystal that really has none."], "values": {"band_gap_eV": 4.75, "gap_type": "direct", "least_direct_gap_eV": 4.75, "sizes_of_the_largest_moments_within_atomic_spheres_μB": {"Ni": 1.72}}, "structure": {"cell": {"a": 4.955, "c": 26.396}, "sites": [["Na", "6c", 0, 0, 0.2129], ["Ni", "6c", 0, 0, 0.3357], ["As", "6c", 0, 0, 0.0664], ["O", "6c", 0, 0, 0.129], ["O", "18f", -0.0007, 0.3434, 0.3791]], "relaxed_in": "r²SCAN+U (U = 2.4 eV on Ni)", "starting_structure": "a calculated one from the Materials Project"}, "ground_state": {"method": "r²SCAN+U", "program": "dft", "energy_above_hull_meV_per_atom": 0, "band_gap_eV": 3.67, "magnetic_order": "antiferromagnetic"}, "run_times": {"this_property": ["HSE06 single point with band energies (28 atoms, 16 k-points, bands at 5 k-points, spin-polarised): 74 s on 16 vCPUs (AMD EPYC)."]}}